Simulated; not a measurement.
{"material": "amorphous SiO₂/largely crystalline HfO₂ with an oxide layer of 75% Zr and 25% Y", "family": "dipole layers between amorphous silica and largely crystalline hafnia", "design": {"dopant": "Y", "codopant": "Zr", "share": 75}, "added_cations_1e14_per_cm2": {"Y": 1.81, "Zr": 5.44}, "method": "Learned potentials made this structure. NEP89 quenched the two films, and PET-MAD relaxed them, and then, with every mass set to 25 u, melted the middle of the stack at 5000 K, held it at 3200 K for 4.5 ps, cooled it to 1400 K in 9 ps and then to 100 K, and relaxed it. r²SCAN at 500 eV (PAW, Γ point, dipole correction) then relaxed it for up to 12 steps, towards 0.12 eV/Å. Atoms tagged 0 stayed where the potentials put them, and those tagged 2 moved as one body. The undoped stacks' and crystalline oxides' values were calculated beforehand in the DFT code, with the same PAW files. A threshold shift is the vacuum step of a blank, which is the same stack with a layer of HfO₂, less this stack's.", "check_against_measurements": "This method missed its check: for six elements, differences between mean shifts were 0.32 V off, where 0.25 was allowed and predicting no change gives 0.44. That supports a large change's direction, and not its size. The other quantities are unchecked. Measured with Y alone, in other stacks: −0.14 V for 0.1 nm of its oxide, and −0.22 V for 0.7 nm (Zheng et al., IEEE Transactions on Electron Devices, 2022). No measured shift was compared for Zr.", "limits": "There is no silicon channel, gate metal or fixed charge, and the layer was put at the interface by hand. The potentials have no explicit long-range electrostatics. PET-MAD's energies favour large dipoles more than r²SCAN's do, so it probably exaggerates differences between layers. The slab's free faces can set its gap. The melt's height is fixed by an assumed volume for each oxide, which the added thickness mostly repeats.", "note": "This is one small glass. Its step scatters from glass to glass by 0.6 to 1.2 V, depending on the layer, so only the mean of many is a prediction. A state's shares are as the DFT code divides it among the atoms, and another division would give other shares.", "zero_of_the_shifts": "The blank only adds HfO₂ to HfO₂, which should shift nothing, yet its vacuum step lies 0.26 ± 0.05 V from that of the stack with no layer, for an unknown cause. So the zero of these shifts is unsure by about that much, and those from the blank were mostly more negative than the measured ones. This layer's mean shift is negative from the blank and positive from the stack with no layer, so the calculation doesn't show which way it moves a threshold.", "threshold_shift_of_all_cells_V": {"mean": -0.12, "standard_error": 0.061, "cells": 127, "mean_from_the_stack_with_no_layer": 0.141}, "r2SCAN": {"vacuum_step_hafnia_less_silica_eV": -1.286, "slab_gap_eV": 4.007, "highest_filled_state_shares": {"O": 0.93, "Si": 0.0, "Hf": 0.05, "Zr": 0.0, "Y": 0.01}, "lowest_empty_state_shares": {"O": 0.39, "Si": 0.0, "Hf": 0.23, "Zr": 0.38, "Y": 0.0}, "threshold_shift_V": -0.102, "largest_force_left_eV_per_angstrom": 0.162, "dopants": {"Y": {"effective_coordination_number": 5.38, "oxygen_bond_angstrom": 2.278, "share_of_its_oxygens_on_Si": 0.3, "share_of_its_oxygens_on_Hf": 0.7}, "Zr": {"effective_coordination_number": 5.31, "oxygen_bond_angstrom": 2.069, "share_of_its_oxygens_on_Si": 0.25, "share_of_its_oxygens_on_Hf": 0.71}}, "Si_O_Si_bridges": 44, "oxygens_on_one_Si": 8, "O_O_bonds": 0}, "structure_from_the_learned_potentials": {"cell_angstrom": [10.5, 10.5, 29.0], "elements": "O O O Si O O Si Si O O O O O O Si O O Si Si O O O Si O O Si Si Si Si O O O Si Si O O O O O O O O O Si O Si O O O O O O Si Si Si O Si O Si O Si O O Si O Si Si O O O O O O O Hf O O O Hf O O O Hf O O O O Hf Hf Hf O Hf Hf Hf O Hf Hf O Hf O Hf Hf O O O Hf Hf O O O O O Hf O O O Hf O O O Hf Hf O Hf O Hf Hf O O O O O O O O O Hf O O O O O O O O Zr O O Zr Zr O O O O O Zr Zr O O O Y O O O Zr O Y", "tags": "00101011101100111000011000001111010101111000110011001100011111110000110021212221121112122211212111211121221221111212221222212111111222112222121211111111111111111111111", "positions_angstrom": [[1.993, 1.491, 8.832], [4.124, 2.274, 7.435], [2.993, 10.037, 10.319], [9.264, 4.665, 5.911], [8.513, 9.01, 10.018], [5.684, 2.677, 5.404], [4.416, 9.752, 9.497], [3.852, 4.297, 11.019], [8.175, 0.906, 10.269], [8.797, 4.752, 7.465], [8.764, 6.403, 9.969], [1.091, 5.733, 9.67], [2.145, 7.383, 7.895], [10.11, 0.345, 8.587], [7.361, 5.72, 10.428], [9.184, 7.615, 12.167], [3.696, 3.319, 9.715], [0.971, 0.713, 7.825], [4.201, 2.12, 5.829], [4.209, 0.537, 5.467], [8.827, 8.846, 5.92], [4.834, 4.107, 12.301], [8.671, 10.361, 9.168], [0.707, 1.694, 6.542], [6.186, 9.282, 5.9], [2.077, 8.446, 6.662], [9.853, 7.606, 6.23], [4.667, 9.713, 6.288], [5.311, 0.709, 11.863], [9.823, 6.019, 14.21], [3.289, 4.711, 15.219], [6.799, 4.817, 9.179], [0.854, 7.152, 8.86], [8.98, 3.706, 11.189], [7.365, 2.613, 7.534], [4.126, 5.751, 10.356], [4.688, 10.034, 7.876], [4.37, 7.449, 12.425], [2.5, 10.068, 13.105], [0.391, 8.091, 10.107], [3.855, 1.418, 11.924], [10.065, 7.369, 7.857], [2.804, 2.816, 5.256], [7.881, 3.848, 8.452], [5.49, 0.138, 10.325], [7.987, 1.063, 11.862], [1.689, 9.894, 7.267], [1.978, 3.761, 7.533], [10.415, 4.268, 11.633], [6.41, 6.84, 10.999], [3.549, 8.567, 5.987], [7.71, 10.076, 7.924], [2.595, 0.384, 11.682], [1.138, 5.284, 11.234], [2.926, 2.761, 8.402], [8.186, 3.61, 5.238], [1.425, 3.113, 6.148], [4.622, 8.172, 9.726], [9.347, 7.802, 10.58], [8.449, 10.442, 12.887], [4.792, 7.109, 10.936], [9.001, 2.358, 12.107], [6.541, 1.753, 12.071], [10.352, 7.14, 13.187], [9.304, 6.249, 5.494], [7.235, 2.443, 5.912], [7.643, 9.903, 6.313], [7.726, 0.898, 5.621], [8.896, 3.356, 9.625], [2.355, 4.341, 11.637], [0.268, 4.088, 5.577], [0.856, 7.983, 5.679], [8.32, 4.926, 23.71], [6.994, 8.588, 19.455], [1.776, 3.173, 23.334], [3.266, 8.404, 15.315], [8.318, 1.427, 23.706], [0.304, 10.175, 21.949], [9.69, 8.424, 22.235], [4.286, 1.546, 20.1], [0.139, 0.534, 14.329], [0.302, 3.176, 21.947], [3.026, 6.556, 19.622], [9.525, 2.48, 17.823], [9.239, 4.851, 19.729], [3.027, 10.181, 21.751], [1.791, 1.631, 19.324], [1.776, 10.174, 23.336], [1.776, 6.673, 23.33], [7.027, 6.674, 23.338], [7.021, 2.991, 17.816], [2.942, 3.284, 19.656], [4.442, 8.426, 22.232], [0.56, 1.128, 17.875], [3.07, 8.426, 23.702], [8.161, 10.132, 19.729], [7.954, 6.847, 19.489], [1.644, 3.104, 14.274], [7.023, 3.174, 23.335], [4.688, 2.536, 15.144], [8.384, 2.911, 19.454], [0.245, 5.311, 18.13], [0.628, 1.425, 23.762], [3.906, 2.989, 17.872], [3.071, 4.924, 23.7], [9.69, 1.424, 22.235], [8.878, 9.837, 14.799], [5.879, 8.428, 23.762], [5.552, 3.173, 21.944], [7.534, 8.349, 15.093], [3.841, 8.416, 20.079], [9.61, 3.118, 14.595], [3.234, 10.247, 19.504], [3.029, 6.676, 21.746], [1.581, 9.771, 18.523], [5.555, 6.676, 21.948], [4.438, 1.424, 22.235], [0.629, 4.927, 23.76], [8.106, 0.91, 15.709], [8.278, 10.175, 21.751], [7.026, 10.174, 23.334], [9.688, 4.925, 22.235], [8.321, 8.424, 23.708], [8.25, 2.873, 16.099], [0.63, 8.422, 23.761], [3.306, 6.529, 16.071], [0.009, 8.544, 18.137], [5.285, 6.313, 15.156], [9.259, 6.956, 17.875], [5.512, 10.094, 12.97], [1.635, 4.739, 19.515], [8.277, 6.674, 21.752], [0.305, 6.674, 21.94], [5.878, 4.924, 23.759], [6.969, 1.299, 19.666], [9.52, 1.437, 20.179], [4.441, 4.924, 22.23], [5.876, 1.424, 23.761], [3.024, 3.17, 21.747], [3.069, 1.426, 23.71], [4.175, 4.9, 20.152], [8.274, 3.178, 21.75], [1.264, 6.16, 16.395], [5.557, 10.176, 21.942], [1.196, 7.057, 18.89], [5.151, 4.288, 14.301], [1.23, 1.231, 11.591], [6.852, 6.028, 18.177], [2.897, 2.735, 15.978], [5.453, 1.711, 18.344], [1.908, 0.922, 16.302], [1.071, 6.493, 12.306], [9.527, 8.461, 20.08], [9.336, 4.742, 16.6], [0.282, 8.478, 13.93], [1.664, 9.673, 14.875], [0.356, 2.054, 13.195], [6.994, 4.214, 15.168], [0.025, 9.254, 16.234], [9.435, 10.306, 18.204], [5.292, 8.377, 14.093], [3.871, 6.55, 17.871], [4.539, 0.024, 18.003], [1.243, 3.626, 17.005], [0.402, 4.592, 15.194], [7.763, 4.661, 11.612], [7.536, 6.248, 16.162]]}, "structure_after_r2SCAN": {"cell_angstrom": [10.5, 10.5, 29.0], "elements": "O O O Si O O Si Si O O O O O O Si O O Si Si O O O Si O O Si Si Si Si O O O Si Si O O O O O O O O O Si O Si O O O O O O Si Si Si O Si O Si O Si O O Si O Si Si O O O O O O O Hf O O O Hf O O O Hf O O O O Hf Hf Hf O Hf Hf Hf O Hf Hf O Hf O Hf Hf O O O Hf Hf O O O O O Hf O O O Hf O O O Hf Hf O Hf O Hf Hf O O O O O O O O O Hf O O O O O O O O Zr O O Zr Zr O O O O O Zr Zr O O O Y O O O Zr O Y", "tags": "00101011101100111000011000001111010101111000110011001100011111110000110021212221121112122211212111211121221221111212221222212111111222112222121211111111111111111111111", "positions_angstrom": [[1.993, 1.491, 8.832], [4.124, 2.274, 7.435], [2.956, 9.972, 10.146], [9.264, 4.665, 5.911], [8.54, 9.056, 10.034], [5.684, 2.677, 5.404], [4.432, 9.701, 9.464], [3.876, 4.328, 10.954], [8.071, 0.949, 10.186], [8.797, 4.752, 7.465], [8.758, 6.436, 9.934], [1.067, 5.736, 9.692], [2.145, 7.383, 7.895], [10.11, 0.345, 8.587], [7.384, 5.723, 10.422], [9.154, 7.614, 12.139], [3.699, 3.332, 9.688], [0.971, 0.713, 7.825], [4.201, 2.12, 5.829], [4.209, 0.537, 5.467], [8.827, 8.846, 5.92], [4.93, 4.112, 12.15], [8.664, 10.387, 9.155], [0.707, 1.694, 6.542], [6.186, 9.282, 5.9], [2.077, 8.446, 6.662], [9.853, 7.606, 6.23], [4.667, 9.713, 6.288], [5.203, 0.708, 11.905], [9.648, 6.01, 14.221], [3.4, 4.671, 14.978], [6.804, 4.808, 9.191], [0.854, 7.152, 8.86], [8.989, 3.667, 11.171], [7.365, 2.613, 7.534], [4.105, 5.78, 10.29], [4.688, 10.034, 7.876], [4.361, 7.568, 12.304], [2.382, 9.98, 12.837], [0.404, 8.089, 10.114], [3.741, 1.396, 11.779], [10.065, 7.369, 7.857], [2.804, 2.816, 5.256], [7.881, 3.848, 8.452], [5.456, 0.001, 10.433], [7.894, 1.056, 11.784], [1.689, 9.894, 7.267], [1.978, 3.761, 7.533], [10.462, 4.157, 11.598], [6.412, 6.813, 11.009], [3.549, 8.567, 5.987], [7.71, 10.076, 7.924], [2.505, 0.344, 11.463], [1.136, 5.253, 11.241], [2.926, 2.761, 8.402], [8.186, 3.61, 5.238], [1.425, 3.113, 6.148], [4.682, 8.124, 9.602], [9.348, 7.822, 10.558], [8.333, 10.375, 12.753], [4.807, 7.119, 10.858], [8.947, 2.308, 12.06], [6.457, 1.746, 12.036], [10.245, 7.1, 13.212], [9.304, 6.249, 5.494], [7.235, 2.443, 5.912], [7.643, 9.903, 6.313], [7.726, 0.898, 5.621], [8.914, 3.356, 9.604], [2.403, 4.381, 11.628], [0.268, 4.088, 5.577], [0.856, 7.983, 5.679], [8.429, 4.761, 23.464], [7.063, 8.379, 19.27], [1.885, 3.008, 23.088], [3.359, 8.383, 15.107], [8.426, 1.262, 23.459], [0.413, 10.009, 21.702], [9.8, 8.258, 21.989], [4.402, 1.392, 19.852], [0.165, 0.491, 14.11], [0.411, 3.01, 21.7], [3.157, 6.382, 19.386], [9.715, 2.305, 17.572], [9.379, 4.691, 19.498], [3.136, 10.016, 21.504], [1.917, 1.47, 18.93], [1.885, 10.009, 23.09], [1.886, 6.508, 23.083], [7.136, 6.509, 23.091], [7.164, 2.877, 17.616], [3.026, 3.092, 19.422], [4.551, 8.261, 21.986], [0.622, 0.807, 17.544], [3.18, 8.261, 23.456], [8.189, 9.947, 19.505], [8.052, 6.662, 19.241], [1.715, 3.05, 14.095], [7.132, 3.008, 23.088], [4.809, 2.51, 14.964], [8.545, 2.725, 19.204], [0.372, 5.172, 17.944], [0.736, 1.26, 23.516], [4.024, 2.877, 17.65], [3.18, 4.758, 23.454], [9.799, 1.259, 21.988], [8.941, 9.821, 14.612], [5.988, 8.263, 23.516], [5.661, 3.008, 21.698], [7.644, 8.316, 14.934], [3.968, 8.256, 19.836], [9.703, 3.113, 14.392], [3.371, 10.092, 19.253], [3.138, 6.511, 21.5], [1.683, 9.58, 18.374], [5.664, 6.511, 21.702], [4.547, 1.258, 21.988], [0.738, 4.762, 23.514], [8.175, 0.873, 15.532], [8.387, 10.009, 21.505], [7.134, 10.009, 23.088], [9.797, 4.76, 21.989], [8.43, 8.259, 23.462], [8.373, 2.825, 15.907], [0.738, 8.256, 23.514], [3.38, 6.492, 15.818], [0.112, 8.37, 17.962], [5.402, 6.275, 14.946], [9.355, 6.836, 17.617], [5.324, 10.247, 13.148], [1.755, 4.576, 19.308], [8.386, 6.509, 21.506], [0.414, 6.508, 21.694], [5.987, 4.759, 23.513], [7.072, 1.15, 19.409], [9.625, 1.24, 19.941], [4.55, 4.759, 21.984], [5.985, 1.258, 23.514], [3.132, 3.005, 21.501], [3.178, 1.261, 23.464], [4.288, 4.729, 19.903], [8.383, 3.013, 21.504], [1.33, 6.216, 16.118], [5.666, 10.01, 21.695], [1.297, 6.888, 18.707], [5.288, 4.27, 14.141], [1.142, 1.189, 11.353], [6.986, 5.849, 17.919], [3.013, 2.715, 15.761], [5.569, 1.597, 18.08], [2.064, 0.871, 16.011], [0.983, 6.382, 12.401], [9.63, 8.301, 19.846], [9.464, 4.616, 16.444], [0.222, 8.42, 13.963], [1.772, 9.644, 14.682], [0.406, 2.031, 13.017], [7.128, 4.161, 14.984], [0.245, 9.455, 16.176], [9.438, 10.094, 17.997], [5.434, 8.363, 13.98], [3.938, 6.441, 17.612], [4.657, -0.1, 17.748], [1.398, 3.717, 16.729], [0.496, 4.57, 15.001], [7.831, 4.684, 11.608], [7.727, 6.184, 15.9]]}, "run_times": ["melt and quench of 2 cells with the learned potential PET-MAD, 64 runs (167 atoms): 2,131 to 6,857 s each on 4 vCPUs (AMD EPYC, Intel Xeon).", "r²SCAN relaxation, 127 runs (167 atoms): 118 to 1,053 s each on 16 vCPUs (AMD EPYC, Intel Xeon).", "HSE06 single point, 4 runs (167 atoms): 379 to 1,100 s each on 16 vCPUs (AMD EPYC)."]}